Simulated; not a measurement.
{"guest": "F", "face": "TaSi₂(10-12)", "about": "F in place of Si, from the face inwards. That bears on whether it gathers at the face of a growing film of TaSi2, or is buried in it. The face was cut from the crystal with a = 4.80, c = 6.59 Å, with Si outermost.", "method": "Plane-wave PAW DFT in VASP 6.6.1, with its usual datasets at 450 eV. rev-vdW-DF2 made the structures, from the proposals of the learned potential PET-MAD. RPBE, BEEF-vdW and r²SCAN+rVV10 are single points on those, with all lengths scaled to each one's own lattice. The face is an ideal one, in a small cell with no other defect, and energies are electronic unless they say otherwise. The slab is Ta24Si52, 10.2 Å thick with its lowest 24 atoms held, in a cell of 1.02 nm² by 23.9 Å. Its k-mesh is 2×2 shifted for structures and 4×3 shifted for energies, which are extrapolated from a Gaussian smearing of 0.2 eV, and have a dipole correction. The slab's runs have no spin, and each state was tested for a magnet from one start in rev-vdW-DF2. As the clean slab relaxed, an atom moved by 0.37 Å from the ideal cut. Against rev-vdW-DF2's, lengths are +0.6% in RPBE, +0.0% in BEEF-vdW, -0.5% in r²SCAN+rVV10. The guest is counted from HF less ½ H2, in the gas, and the atom that it replaces from solid Si, which needn't be in equilibrium with this compound.", "search": "One Si atom was replaced in each of 4 of its planes. At each site, PET-MAD relaxed 32 starts up to 1.5 Å off the site, and DFT the lowest one or two that stayed within 2.4 Å of it and left the other atoms on theirs. Any structure in which whole planes of the film had slid was set aside, even if lower, since these values are for the unfaulted film. The guest may be lower between the atoms, on top of the face, or where a neighbour has filled the site, none of which is sought here, and nor is any barrier.", "known_errors": ["Our check against measurements, mostly quoted ones, had only lone atoms in pure metals, with no halogen and only two on a lattice site. It added the interstitials' zero-point energies. For the deepest H's energy against the enthalpy of solution in the bulk, in 14 cases (H), rev-vdW-DF2 was off by a mean 0.11 eV (24% of their mean size), and by 21% in the changes between them, which met our mark. The first figure is 42% in RPBE, 52% in BEEF-vdW and 23% in r²SCAN+rVV10. For the face's state against the deepest, beside the enthalpy of segregation, in 15 cases (C, S, Si and H), rev-vdW-DF2 was off by a mean 0.29 eV (23% of their mean size), and by 56% in the changes between them, which missed our mark. The first figure is 25% in RPBE, 25% in BEEF-vdW and 30% in r²SCAN+rVV10. Those on a lattice site were off by 0.70 eV (50%) and 0.75 eV (79%), against measurements that we had marked beforehand as weak.", "In random samples, the differences between a case's states and tops moved by a mean 0.01 eV (1% of their mean size) and at most 0.10 eV, in 174 cases, with two more k-points each way in rev-vdW-DF2. Lone atoms' formation energies then moved by a mean 0.01 eV (1% of their mean size) and at most 0.14 eV, in 171 cases. The Bader charges' grid wasn't tested.", "Our DFT code, a second code with its own datasets, differed on the energies between states and tops by a mean 0.02 eV (1% of their mean size) and at most 0.14 eV, in 122 cases, and in r²SCAN+rVV10 by a mean 0.02 eV (1% of their mean size) and at most 0.15 eV, in 122 cases. It didn't repeat the formation energies.", "On lattice sites, a larger slab moved those differences in rev-vdW-DF2 by a mean 0.11 eV (13% of their mean size) and at most 0.53 eV, in 18 cases, and the formation energies by a mean 0.09 eV (5% of their mean size) and at most 0.59 eV, in 20 cases.", "Between the atoms, a larger slab moved those differences in rev-vdW-DF2 by a mean 0.08 eV (4% of their mean size) and at most 0.37 eV, in 9 cases, and the formation energies by a mean 0.05 eV (4% of their mean size) and at most 0.20 eV, in 9 cases.", "With three times the starts, on the same potential, 1 of 119 states and 1 of 15 tops were new or over 0.05 eV lower."], "sites": [{"site_under_the_outermost_atoms_Å": 0.0, "the_guest_lies": "beside or over the vacancy, rather than in it", "formation_energy_eV": {"rev-vdW-DF2": -0.51, "RPBE": -0.27, "BEEF-vdW": -0.5, "r²SCAN+rVV10": -0.63, "range": "0.36 eV, 75% of their mean size", "signs": "agree"}, "energy_over_that_at_4.2_Å_eV": {"rev-vdW-DF2": -3.45, "RPBE": -3.65, "BEEF-vdW": -3.68, "r²SCAN+rVV10": -3.65, "range": "0.23 eV, 6% of their mean size", "signs": "agree"}, "in_rev-vdW-DF2": {"move_off_the_site_Å": 1.6, "height_over_the_clean_face's_outermost_atoms_Å": 0.4, "nearest_neighbours_Å": {"Ta": [2.13, 2.14]}, "bader_charge_e": -0.73, "largest_move_of_a_film_atom_Å": 0.13, "it_and_its_neighbours_Å": "F 0.00 0.00 0.40; Ta -0.20 -1.43 -1.15; Ta 1.04 1.46 -0.77"}}, {"site_under_the_outermost_atoms_Å": 0.4, "the_guest_lies": "beside or over the vacancy, rather than in it", "formation_energy_eV": {"rev-vdW-DF2": -0.77, "RPBE": -0.52, "BEEF-vdW": -0.75, "r²SCAN+rVV10": -0.94, "range": "0.42 eV, 56% of their mean size", "signs": "agree"}, "energy_over_that_at_4.2_Å_eV": {"rev-vdW-DF2": -3.72, "RPBE": -3.9, "BEEF-vdW": -3.93, "r²SCAN+rVV10": -3.97, "range": "0.25 eV, 6% of their mean size", "signs": "agree"}, "in_rev-vdW-DF2": {"move_off_the_site_Å": 1.55, "height_over_the_clean_face's_outermost_atoms_Å": -0.05, "nearest_neighbours_Å": {"Ta": [2.11, 2.17]}, "bader_charge_e": -0.73, "largest_move_of_a_film_atom_Å": 0.16, "it_and_its_neighbours_Å": "F 0.00 0.00 -0.05; Ta -1.03 1.44 -1.20; Ta 0.13 -1.56 -1.56"}}, {"site_under_the_outermost_atoms_Å": 1.9, "the_guest_lies": "beside or over the vacancy, rather than in it", "formation_energy_eV": {"rev-vdW-DF2": 1.56, "RPBE": 1.81, "BEEF-vdW": 1.65, "r²SCAN+rVV10": 1.54, "range": "0.27 eV, 16% of their mean size", "signs": "agree"}, "energy_over_that_at_4.2_Å_eV": {"rev-vdW-DF2": -1.39, "RPBE": -1.56, "BEEF-vdW": -1.53, "r²SCAN+rVV10": -1.48, "range": "0.17 eV, 11% of their mean size", "signs": "agree"}, "in_rev-vdW-DF2": {"move_off_the_site_Å": 2.38, "height_over_the_clean_face's_outermost_atoms_Å": 0.2, "nearest_neighbours_Å": {"Ta": [2.05, 2.24]}, "bader_charge_e": -0.75, "largest_move_of_a_film_atom_Å": 0.72, "it_and_its_neighbours_Å": "F 0.00 0.00 0.20; Ta -1.32 -0.78 -1.17; Ta -0.03 2.02 -0.77"}}, {"site_under_the_outermost_atoms_Å": 4.2, "the_guest_lies": "in the site", "formation_energy_eV": {"rev-vdW-DF2": 2.94, "RPBE": 3.38, "BEEF-vdW": 3.18, "r²SCAN+rVV10": 3.02, "range": "0.44 eV, 14% of their mean size", "signs": "agree"}, "in_rev-vdW-DF2": {"move_off_the_site_Å": 0.47, "height_over_the_clean_face's_outermost_atoms_Å": -3.87, "nearest_neighbours_Å": {"Ta": [2.18, 2.22], "Si": [2.62]}, "bader_charge_e": -0.78, "largest_move_of_a_film_atom_Å": 0.18, "it_and_its_neighbours_Å": "F 0.00 0.00 -3.87; Ta -0.38 0.35 -1.75; Ta 1.93 -0.95 -3.32; Si 0.83 -1.81 -5.58"}}], "run_times": ["rev-vdW-DF2 single points on a crystal at several volumes in VASP, 2 runs (2 to 9 atoms): 395 to 716 s each on 16 vCPUs (AMD EPYC).", "RPBE single points on a crystal at several volumes in VASP, 2 runs (2 to 9 atoms): 23 to 119 s each on 16 vCPUs (AMD EPYC).", "BEEF-vdW single points on a crystal at several volumes in VASP, 2 runs (2 to 9 atoms): 395 to 758 s each on 16 vCPUs (AMD EPYC).", "r²SCAN+rVV10 single points on a crystal at several volumes in VASP, 2 runs (2 to 9 atoms): 367 to 454 s each on 16 vCPUs (AMD EPYC).", "a search with the learned potential PET-MAD, 5 runs (76 atoms): 63 to 116 s each on 16 vCPUs (AMD EPYC).", "rev-vdW-DF2 relaxation of a slab in VASP, with the learned potential PET-MAD choosing the steps, 8 runs (76 atoms): 513 to 1,205 s each on 16 vCPUs (AMD EPYC, Intel Xeon).", "rev-vdW-DF2 single point on a slab in VASP, with Bader's charges by critic2, 5 runs (76 atoms): 400 to 717 s each on 16 vCPUs (AMD EPYC, Intel Xeon).", "RPBE, BEEF-vdW and r²SCAN+rVV10 single points on a slab in VASP, 5 runs (76 atoms): 1,672 to 3,272 s each on 16 vCPUs (AMD EPYC, Intel Xeon).", "rev-vdW-DF2 test for spin in VASP, 5 runs (76 atoms): 655 to 1,015 s each on 16 vCPUs (AMD EPYC, Intel Xeon).", "rev-vdW-DF2 relaxation of a molecule, and its single points in four functionals, in VASP, 2 runs (2 atoms): 132 to 278 s each on 16 vCPUs (AMD EPYC, Intel Xeon)."]}